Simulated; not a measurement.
{"formula": "ScZr2Zn", "space_group": "Immm", "property": "plasma frequency and Fermi velocity", "method": {"name": "r²SCAN", "program": "The DFT code and BoltzTraP2 26.3.1", "known_error": "In our tests on 28 metals, its plasma frequencies missed the measured ones by 13% in the median and were mostly too high, most of all in the magnets Fe and FeSn, at 1.7 and 2.6 times the measured."}, "notes": ["BoltzTraP2 interpolated the bands from 408 irreducible k-points. The sums over the Fermi surface are at 300 K, without spin–orbit coupling. The plasma frequency is Drude's, unscreened. All electrons are taken to have one mean free path λ, which isn't calculated. Correlations that make electrons heavier are left out."], "structure": {"cell": {"a": 3.345, "b": 4.845, "c": 10.493}, "sites": [["Sc", "2a", 0, 0, 0], ["Zr", "4j", 0.5, 0, 0.2832], ["Zn", "2c", 0.5, 0.5, 0]], "relaxed_in": "r²SCAN", "starting_structure": "a calculated one from the Alexandria database"}, "values": {"plasma_frequency_eV": 3.65, "rms_fermi_velocity_1e5_m_per_s": 3.47, "resistivity_times_mean_free_path_1e-16_ohm_m2": 14.1, "lowest_plasma_frequency_eV": 2.97, "highest_plasma_frequency_eV": 4.33, "resistivity_times_mean_free_path_along_best_axis_1e-16_ohm_m2": 10.4, "resistivity_times_mean_free_path_along_worst_axis_1e-16_ohm_m2": 19.9}, "ground_state": {"method": "r²SCAN", "program": "dft", "energy_above_hull_meV_per_atom": 79, "magnetic_order": "none"}, "notes_on_the_results": {"notes": ["The plasma frequency is 4.33 eV along a, 3.52 along b and 2.97 along c, with a root mean square of 3.65. On their own k-mesh, these sums have 0.90 states per eV and atom at the Fermi level.", "The resistivity times λ is 10.4 × 10⁻¹⁶ Ω m² along a, 15.0 along b and 19.9 along c, with a harmonic mean of 14.1."]}, "run_times": {"this_property": ["r²SCAN single point with band energies, 3 runs (4 atoms, 540 k-points): from 9 s (bands at 159 k-points) to 13 s (bands at 320 k-points) on 4 vCPUs (Intel Xeon), summing to 35 s.", "BoltzTraP2, band interpolation and Boltzmann transport, 2 runs (4 atoms, 4 bands): 3 s (159 irreducible k-points) and 3 s (408 irreducible k-points) on 4 vCPUs (AMD EPYC).", "Together these used 2.7 vCPU-minutes."]}}